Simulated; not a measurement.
{"step": "HCO* → CH* + O*", "covered_by": "O*, 8 in the cell, or 7.8 a nm²", "face": "Ir(111)", "about": "Part of a network of reactions for the thermal atomic layer deposition of Ir on itself. The slab was cut from the crystal at rev-vdW-DF2's lattice (a = 3.859 Å), and is 11.1 Å thick, with its lowest 67% of atoms held. In rev-vdW-DF2's tests of this slab with Cl, CO and an adatom, a finer k-mesh than the energies' moved an energy of adsorption by up to 0.02 eV (1.0%), a wider cell (where the site was the same) by 0.05 eV (2.3%), and more held layers by 0.06 eV (2.9%), where the percentages are of those energies' mean size.", "method": "Plane-wave PAW DFT in our DFT code. rev-vdW-DF2 made the structures and vibrations, from starts that learned potentials proposed, and r²SCAN+rVV10, optB88-vdW and RPBE are single points on those structures. optB88-vdW is close kin to rev-vdW-DF2, so their agreement shows little. RPBE has no dispersion, so it binds large fragments too weakly, to the slab and to each other. A star marks what is adsorbed. Energies are electronic, with no zero-point energy unless they say so. PET-MAD ran with D3 dispersion. The slab is Ir96, with its lowest 64 atoms held, in a cell of 1.03 nm² by 27.5 Å, with a dipole correction. Its k-mesh is 2×2 shifted for structures and 3×3 shifted for energies, which are extrapolated from a Gaussian smearing of 0.2 eV. Each energy had a search for lower electronic states. rev-vdW-DF2's also tested for a magnet, and the other methods have spin only where it found one. In a bond or a structure the slab's atoms are marked (s) and the layer's (l), and z is from the slab's highest atom under the layer alone. Atoms count as bonded within 1.22 times the sum of their covalent radii plus 0.1 Å, and hollows of different stacking aren't told apart. Wavenumbers are with the slab held still, so by the reduced mass the stretch of a bond to one of its atoms is too low, by up to about half where that atom is much the lighter. The layer is held still too, so the stretch of a heavy atom's bond to one of its light atoms can be several times too low. The layer's copies are spectators, and whatever the equation names is added to them. Every structure has that same count, which stay whole on the slab but are arranged anew, and its energy is taken against the layer alone, as its own search arranged it, which needn't be the lowest way. What is added can squeeze the spectators into the rest of a small cell, which can cost more than on a wide face at this coverage. Only a metal atom that is added, bare or in a complex, may bond to spectators, and not if one of its ligands is their like. Any other bond to one counts as another species, and so as another step. Whether such a layer would form, or last at a process's temperature, isn't tested here. Each reactant and product is at its lowest found, in a cell of its own with the whole layer.", "the_layer_alone_in_rev-vdW-DF2": {"copies_by_their_bonds": {"O to 3 Ir": 8}}, "search": "The learned potential PET-MAD began 18 scans and 40 guesses with the bonds half made, tried tops in 112 further arrangements of the spectators, and refined the lowest. DFT tried 3 of its lowest paths, and a lower one may exist. Moves between sites, of the spectators too, are taken to be faster than the step.", "known_errors": ["Against 15 barriers of small molecules on Ru, Rh, Ir and NiAl, derived from measurements (three are those of functionals that match molecular beams, one of them RPBE), the mean absolute error was 0.41 eV (46% of the mean size) in rev-vdW-DF2, 0.50 (55%) in r²SCAN+rVV10, 0.35 (39%) in optB88-vdW and 0.16 (18%) in RPBE. On average rev-vdW-DF2 put the 7 from the gas 0.56 eV (77%) too low, the 5 splittings on the surface 0.29 eV (31%) too low and the 3 recombinations 0.28 eV (22%) too high. In rev-vdW-DF2, 29 differences between them of over 0.2 eV (0.87 on average) were 58% off, and 86% had the right sign. So rev-vdW-DF2 missed our pass mark (0.2 eV and 25%, with differences under 50% off and 85% right in sign). RPBE met it. Trends between faces are barely tested. No measured case had a halogen, a precursor or a large ligand, or was on Mo or a silicide.", "That check is of clean faces. Among spectators only two values were checked, water's binding among O on Ru and CO's barrier to burning among O on Rh (with 0.44 of a layer, against the measured 0.5), and the mean absolute error was 0.18 eV (20% of the mean size) in rev-vdW-DF2, 0.33 (37%) in r²SCAN+rVV10, 0.18 (21%) in optB88-vdW and 0.27 (30%) in RPBE. These are too few for a pass.", "A lower arrangement may exist. A fragment that is no step's reactant has seldom had such a start.", "Of 161 random states and tops on covered faces, a search twice as long from another seed found one lower by over 0.1 eV for 29 (18%), by 1.12 eV at most, and only a higher one for 25. It found one for 1 of the 2 that had none.", "In 14 random cases with no spin in the narrower cells, VASP's r²SCAN+rVV10 gave the saddles' heights over their two ends within 0.008 eV of this program's on average (1.0% of their mean size), and 0.04 eV at worst."], "outcome": "The top is a saddle that was converged on DFT's forces, with a negative curvature along its mode. DFT relaxations from its two sides gave the structures before and after it. Those could stop at 0.05 eV/Å, so either may be a shelf and no true minimum.", "top_above_the_reactants_eV": {"covered": {"rev-vdW-DF2": 1.85, "r²SCAN+rVV10": 1.95, "optB88-vdW": 1.89, "RPBE": 1.96, "range": "0.11 eV, 6% of their mean size (0.10 eV without RPBE)"}, "clean": {"rev-vdW-DF2": 1.42, "r²SCAN+rVV10": 1.48, "optB88-vdW": 1.48, "RPBE": 1.55}}, "top_above_the_products_eV": {"covered": {"rev-vdW-DF2": 0.99, "r²SCAN+rVV10": 1.17, "optB88-vdW": 0.93, "RPBE": 0.94, "range": "0.24 eV, 24% of their mean size (0.24 eV without RPBE)"}, "clean": {"rev-vdW-DF2": 1.7, "r²SCAN+rVV10": 1.84, "optB88-vdW": 1.69, "RPBE": 1.67}}, "reaction_energy_eV": {"covered": {"rev-vdW-DF2": 0.85, "r²SCAN+rVV10": 0.78, "optB88-vdW": 0.95, "RPBE": 1.02, "range": "0.24 eV, 27% of their mean size (0.17 eV without RPBE)", "signs": "agree"}, "clean": {"rev-vdW-DF2": -0.29, "r²SCAN+rVV10": -0.35, "optB88-vdW": -0.21, "RPBE": -0.12}}, "rise_of_the_top_from_the_clean_face_eV": {"rev-vdW-DF2": 1.29, "r²SCAN+rVV10": 1.33, "optB88-vdW": 1.31, "RPBE": 1.33, "range": "0.04 eV, 3% of their mean size (0.04 eV without RPBE)", "signs": "agree"}, "rates": {"about": "By transition-state theory, at kT/h over the highest in free energy of the top and the two sides, with no tunnelling, diffusion or count of equivalent paths. Where two fragments meet, a constant is per site, and is to be multiplied by both coverages. The adsorbate's atoms vibrate harmonically on a rigid slab, with imaginary modes and those under 50 cm⁻¹ raised to that, which understates the entropy of what is loosely bound. They leave out the layer's own vibrations and the entropy of its arrangements.", "°C": [200, 300, 400], "forward": {"rev-vdW-DF2_zero_point_change_to_the_top_eV": -0.08, "rev-vdW-DF2_prefactor_over_the_top_at_300_°C_per_s": "6.9e+12", "log10_rate_constant_per_s": {"rev-vdW-DF2": [-6.1, -2.7, -0.4], "r²SCAN+rVV10": [-7.2, -3.6, -1.1], "optB88-vdW": [-6.5, -3.1, -0.7], "RPBE": [-7.3, -3.7, -1.2], "range": [1.2, 1.0, 0.8], "range_without_RPBE": [1.1, 0.9, 0.7]}}, "backward": {"rev-vdW-DF2_zero_point_change_to_the_top_eV": -0.05, "rev-vdW-DF2_prefactor_over_the_top_at_300_°C_per_s": "2.3e+13", "log10_rate_constant_per_s": {"rev-vdW-DF2": [3.2, 5.0, 6.3], "r²SCAN+rVV10": [1.3, 3.5, 5.0], "optB88-vdW": [3.9, 5.6, 6.8], "RPBE": [3.7, 5.5, 6.7], "range": [2.6, 2.1, 1.8], "range_without_RPBE": [2.6, 2.1, 1.8]}}}, "in_rev-vdW-DF2": {"apart": {"HCO*": "C to 1 Ir; O to 1 Ir", "CH*": "C to 3 Ir", "O*": "O to 3 Ir"}, "along_the_path": {"before": {"eV_against_the_top_on_the_structures_mesh": -1.67, "parting_C1–O3_Å": 1.31, "bonded": "C to 2 Ir; O to 1 Ir"}, "top": {"eV_against_the_top_on_the_structures_mesh": 0.0, "parting_C1–O3_Å": 2.09, "bonded": "C to 3 Ir; O to 1 Ir"}, "after": {"eV_against_the_top_on_the_structures_mesh": -0.53, "parting_C1–O3_Å": 3.06, "bonded": "C to 3 Ir; O to 1 Ir"}}, "at_the_top": {"bonds_to_the_slab_Å": {"C1–Ir(s)": [1.97, 1.97, 2.5], "O3–Ir(s)": [1.84]}, "own_bonds_Å": {"C1–H2": 1.09}, "bader_charge_e": -0.71, "bader_charges_e": {"C1": -0.25, "H2": 0.15, "O3": -0.62}, "work_function_eV": {"the_layer_alone": 6.22, "with_it": 6.23}, "wavenumbers_cm-1": "468i 159 188 469 619 680 766 789 3066", "to_the_nearest_spectators_Å": ["C1–O(l) 3.21", "C1–O(l) 3.22", "O3–O(l) 3.41"], "structure_Å": "C1 0.00 0.00 1.36; H2 0.00 -0.28 2.42; O3 0.02 2.05 1.76; Ir(s) 0.01 -2.10 0.01; Ir(s) -1.36 0.22 -0.05; Ir(s) 1.36 0.21 -0.06; Ir(s) -0.01 2.57 -0.01; O(l) -1.36 -2.90 1.29; O(l) 1.45 -2.87 1.28; O(l) 2.68 4.11 1.18"}}, "run_times": ["a search for a fragment's layers with the learned potential PET-MAD (114 atoms): 1,346 s on 16 vCPUs (AMD EPYC).", "anneals by molecular dynamics, and relaxations with a learned potential, and not DFT (104 atoms): 141 s on one shared H100.", "relaxations with a learned potential, and not DFT (104 atoms): 1 s on one shared H100.", "rev-vdW-DF2 relaxation of a slab in our DFT code, 4 runs (104 atoms): 69 to 109 s each on 16 vCPUs (AMD EPYC).", "rev-vdW-DF2 single point on a slab in our DFT code, with a search for lower electronic states, 3 runs (104 to 107 atoms): 40 to 874 s each on 16 vCPUs (AMD EPYC).", "a search for a fragment's poses with the learned potential PET-MAD (99 atoms): 181 s on 16 vCPUs (AMD EPYC).", "a search for a step's saddles with the learned potential PET-MAD, 2 runs (99 to 107 atoms): 743 to 1,605 s each on 16 vCPUs (AMD EPYC, Intel Xeon).", "a search for a fragment's poses among spectators with the learned potential PET-MAD (107 atoms): 243 s on 16 vCPUs (AMD EPYC).", "rev-vdW-DF2 search for a saddle and its ends in our DFT code, with the learned potential PET-MAD choosing the steps (107 atoms): 3,599 s on 16 vCPUs (Intel Xeon).", "r²SCAN+rVV10 single point on a slab in our DFT code, with a search for lower electronic states, 2 runs (104 to 107 atoms): 213 to 921 s each on 16 vCPUs (AMD EPYC, Intel Xeon).", "optB88-vdW single point on a slab in our DFT code, with a search for lower electronic states, 2 runs (104 to 107 atoms): 60 to 108 s each on 16 vCPUs (AMD EPYC).", "RPBE single point on a slab in our DFT code, with a search for lower electronic states, 2 runs (104 to 107 atoms): 47 to 86 s each on 16 vCPUs (AMD EPYC).", "rev-vdW-DF2 force constants of an adsorbate by finite differences in our DFT code (107 atoms): 968 s on 16 vCPUs (Intel Xeon)."]}